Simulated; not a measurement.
{"series": "direct exchange between the top two layers, as the dopant changes (crystal: Si; face: (001)-2×1; cover: Cl)", "what_changes": "the dopant", "about": "These values are gathered from the members' own records, and the series may have further members that aren't given here. A pair of members is compared in the methods that have both. The methods disagree on it if two put it in opposite orders, each by more than any stated margin, and it's otherwise too close to tell if one is within that margin. Signs are counted likewise. A percentage is null where the mean size is within the margin. Agreement between methods doesn't show that they're right.", "quantities": [{"quantity": "the barrier from the lowest earlier minimum on the surface to the saddle, in eV", "methods_and_checks": ["Plane-wave PAW DFT on slabs in the DFT code, with no zero-point terms. A learned potential proposed the structures, r²SCAN+rVV10 converged them, and any other method is a single point on those. This sort of step hasn't been checked against measurements. Where 17 of our saddles' energies from the gas were set against experiments, mostly for small molecules on silicon and metals, r²SCAN+rVV10 was off by 0.38 eV on average (70% of their mean size), and too low in 16. On the same structures the error was 0.30 eV (55%) in rev-vdW-DF2, 0.28 eV (51%) in RPBE. RPBE has no dispersion term, so can put a state that dispersion binds, as it does a large adsorbed molecule, far too high. The methods' agreement is therefore also counted without it."], "members": [{"member": "C", "r²SCAN+rVV10": 3.16, "HSE06-D3(BJ)": 3.22, "rev-vdW-DF2": 2.98, "RPBE": 3.13}, {"member": "Ge", "r²SCAN+rVV10": 3.58, "HSE06-D3(BJ)": 3.71, "rev-vdW-DF2": 3.21, "RPBE": 3.25}, {"member": "Sn", "r²SCAN+rVV10": 2.91, "HSE06-D3(BJ)": 3.03, "rev-vdW-DF2": 2.64, "RPBE": 2.97}], "agreement": {"margin": 0.03, "all methods but RPBE": {"on_each_member's_sign": {"agree": 3, "disagree": 0}, "on_each_pair's_order": {"agree": 3, "disagree": 0}}, "all methods": {"on_each_member's_sign": {"agree": 3, "disagree": 0}, "on_each_pair's_order": {"agree": 3, "disagree": 0}}, "HSE06-D3(BJ) against r²SCAN+rVV10": {"on_each_member's_sign": {"agree": 3, "disagree": 0}, "on_each_pair's_order": {"agree": 3, "disagree": 0}, "mean_difference": 0.103, "mean_absolute_difference_as_percent_of_the_mean_size": 3.2, "mean_absolute_difference_in_changes_between_members_as_percent_of_their_mean_size": 10.4}, "rev-vdW-DF2 against r²SCAN+rVV10": {"on_each_member's_sign": {"agree": 3, "disagree": 0}, "on_each_pair's_order": {"agree": 3, "disagree": 0}, "mean_difference": -0.273, "mean_absolute_difference_as_percent_of_the_mean_size": 8.5, "mean_absolute_difference_in_changes_between_members_as_percent_of_their_mean_size": 28.4}, "RPBE against r²SCAN+rVV10": {"on_each_member's_sign": {"agree": 3, "disagree": 0}, "on_each_pair's_order": {"agree": 3, "disagree": 0}, "mean_difference": -0.1, "mean_absolute_difference_as_percent_of_the_mean_size": 4.4, "mean_absolute_difference_in_changes_between_members_as_percent_of_their_mean_size": 58.2}}}, {"quantity": "the largest rise on the whole way from the reactants to the products, any desorption included, in eV", "methods_and_checks": ["Plane-wave PAW DFT on slabs in the DFT code, with no zero-point terms. A learned potential proposed the structures, r²SCAN+rVV10 converged them, and any other method is a single point on those. This sort of step hasn't been checked against measurements. Where 17 of our saddles' energies from the gas were set against experiments, mostly for small molecules on silicon and metals, r²SCAN+rVV10 was off by 0.38 eV on average (70% of their mean size), and too low in 16. On the same structures the error was 0.30 eV (55%) in rev-vdW-DF2, 0.28 eV (51%) in RPBE. RPBE has no dispersion term, so can put a state that dispersion binds, as it does a large adsorbed molecule, far too high. The methods' agreement is therefore also counted without it."], "members": [{"member": "C", "r²SCAN+rVV10": 3.16, "HSE06-D3(BJ)": 3.22, "rev-vdW-DF2": 2.98, "RPBE": 3.13}, {"member": "Ge", "r²SCAN+rVV10": 3.58, "HSE06-D3(BJ)": 3.71, "rev-vdW-DF2": 3.21, "RPBE": 3.25}, {"member": "Sn", "r²SCAN+rVV10": 2.91, "HSE06-D3(BJ)": 3.03, "rev-vdW-DF2": 2.64, "RPBE": 2.97}], "agreement": {"margin": 0.03, "all methods but RPBE": {"on_each_member's_sign": {"agree": 3, "disagree": 0}, "on_each_pair's_order": {"agree": 3, "disagree": 0}}, "all methods": {"on_each_member's_sign": {"agree": 3, "disagree": 0}, "on_each_pair's_order": {"agree": 3, "disagree": 0}}, "HSE06-D3(BJ) against r²SCAN+rVV10": {"on_each_member's_sign": {"agree": 3, "disagree": 0}, "on_each_pair's_order": {"agree": 3, "disagree": 0}, "mean_difference": 0.103, "mean_absolute_difference_as_percent_of_the_mean_size": 3.2, "mean_absolute_difference_in_changes_between_members_as_percent_of_their_mean_size": 10.4}, "rev-vdW-DF2 against r²SCAN+rVV10": {"on_each_member's_sign": {"agree": 3, "disagree": 0}, "on_each_pair's_order": {"agree": 3, "disagree": 0}, "mean_difference": -0.273, "mean_absolute_difference_as_percent_of_the_mean_size": 8.5, "mean_absolute_difference_in_changes_between_members_as_percent_of_their_mean_size": 28.4}, "RPBE against r²SCAN+rVV10": {"on_each_member's_sign": {"agree": 3, "disagree": 0}, "on_each_pair's_order": {"agree": 3, "disagree": 0}, "mean_difference": -0.1, "mean_absolute_difference_as_percent_of_the_mean_size": 4.4, "mean_absolute_difference_in_changes_between_members_as_percent_of_their_mean_size": 58.2}}}, {"quantity": "the reaction energy, in eV", "methods_and_checks": ["Plane-wave PAW DFT on slabs in the DFT code, with no zero-point terms. A learned potential proposed the structures, r²SCAN+rVV10 converged them, and any other method is a single point on those. This sort of step hasn't been checked against measurements. Where 17 of our saddles' energies from the gas were set against experiments, mostly for small molecules on silicon and metals, r²SCAN+rVV10 was off by 0.38 eV on average (70% of their mean size), and too low in 16. On the same structures the error was 0.30 eV (55%) in rev-vdW-DF2, 0.28 eV (51%) in RPBE. RPBE has no dispersion term, so can put a state that dispersion binds, as it does a large adsorbed molecule, far too high. The methods' agreement is therefore also counted without it."], "members": [{"member": "C", "r²SCAN+rVV10": 1.34, "HSE06-D3(BJ)": 1.31, "rev-vdW-DF2": 1.24, "RPBE": 1.21}, {"member": "Ge", "r²SCAN+rVV10": 0.35, "HSE06-D3(BJ)": 0.33, "rev-vdW-DF2": 0.31, "RPBE": 0.28}, {"member": "Sn", "r²SCAN+rVV10": 0.0, "HSE06-D3(BJ)": 0.03, "rev-vdW-DF2": -0.01, "RPBE": -0.07}], "agreement": {"margin": 0.03, "all methods but RPBE": {"on_each_member's_sign": {"agree": 2, "disagree": 0, "too_close_to_tell": 1}, "on_each_pair's_order": {"agree": 3, "disagree": 0}}, "all methods": {"on_each_member's_sign": {"agree": 2, "disagree": 0, "too_close_to_tell": 1}, "on_each_pair's_order": {"agree": 3, "disagree": 0}}, "HSE06-D3(BJ) against r²SCAN+rVV10": {"on_each_member's_sign": {"agree": 2, "disagree": 0, "too_close_to_tell": 1}, "on_each_pair's_order": {"agree": 3, "disagree": 0}, "mean_difference": -0.00667, "mean_absolute_difference_as_percent_of_the_mean_size": 4.7, "mean_absolute_difference_in_changes_between_members_as_percent_of_their_mean_size": 4.5}, "rev-vdW-DF2 against r²SCAN+rVV10": {"on_each_member's_sign": {"agree": 2, "disagree": 0, "too_close_to_tell": 1}, "on_each_pair's_order": {"agree": 3, "disagree": 0}, "mean_difference": -0.05, "mean_absolute_difference_as_percent_of_the_mean_size": 8.9, "mean_absolute_difference_in_changes_between_members_as_percent_of_their_mean_size": 6.7}, "RPBE against r²SCAN+rVV10": {"on_each_member's_sign": {"agree": 2, "disagree": 0, "too_close_to_tell": 1}, "on_each_pair's_order": {"agree": 3, "disagree": 0}, "mean_difference": -0.09, "mean_absolute_difference_as_percent_of_the_mean_size": 16.0, "mean_absolute_difference_in_changes_between_members_as_percent_of_their_mean_size": 4.5}}}]}